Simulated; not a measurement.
{"formula": "Al2TeSeCl2", "space_group": "Cm", "property": "relaxed structure and formation energy", "method": {"name": "r²SCAN+rVV10", "program": "dft", "known_error": "On crystals of molecules or chains in our tests, it missed measured formation enthalpies by 0.07 eV per atom and volumes by 3% on average. Its competing phases and elements may have used any of our builds. Put on one zero, their energies agreed within 0.13 meV per atom in nine of ten, but about one magnetic run in fifty ended in another state."}, "notes": ["The values with spin–orbit coupling rest on a further run, with no atom moved. All the others leave it out.", "The hull is built from a list of measured and predicted phases of these elements, in the same method. Most of those were relaxed by a learned potential and then loosely by DFT, which in a few left the potential's cell as it was.", "A label such as Al1 counts that element's sites, in the structure's order.", "Our list of phases has no other structure of this formula, so none was compared.", "The gap in r²SCAN+rVV10 is typically 20 to 30% too narrow, by our tests.", "With spin–orbit coupling a gap in r²SCAN+rVV10 is usually too narrow, so it needn't be nearer the real one than the gap without."], "values": {"formation_energy_eV_per_atom": -1.219, "energy_above_hull_meV_per_atom": 34, "cohesive_energy_eV_per_atom": 3.77, "band_gap_eV": 2.91, "gap_is_direct": true, "least_direct_gap_eV": 2.91, "density_g_per_cm3": 3.21, "volume_Å3_per_atom": 28.6, "magnetic_order": "none", "formation_energy_with_spin_orbit_eV_per_atom": -1.215, "band_gap_with_spin_orbit_eV": 2.78, "least_direct_gap_with_spin_orbit_eV": 2.78, "dimensions_of_bonding": 1, "is_polar": true, "nearest_neighbours_Å": {"Al–Cl": 2.11, "Al–Se": 2.46, "Al–Te": 2.62}, "neighbours": {"Al1": "1 Cl at 2.11 Å, 1 Se at 2.46 Å and 2 Te at 2.62 Å [AlClSeTe₂ tetrahedron, angles 97 to 118°]", "Al2": "1 Cl at 2.11 Å, 2 Se at 2.46 Å and 1 Te at 2.65 Å [AlClSe₂Te tetrahedron, angles 101 to 116°]", "Te": "3 Al (2 at 2.62 and 1 at 2.65 Å)", "Se": "3 Al at 2.46 Å", "Cl1": "1 Al at 2.11 Å", "Cl2": "1 Al at 2.11 Å"}, "shortest_distances_of_other_pairs_Å": {"Al–Al": 3.21}, "lowest_mixture_of_other_formulas": [{"formula": "AlCl3", "space_group": "C2/m", "share_of_atoms": 0.444, "formation_energy_eV_per_atom": -1.856, "structure_is_from": "the Materials Project"}, {"formula": "Al2TeSe2", "space_group": "I4_1md", "share_of_atoms": 0.417, "formation_energy_eV_per_atom": -0.854, "structure_is_by_analogy": true}, {"formula": "Al2Te3", "space_group": "P2_1/c", "share_of_atoms": 0.139, "formation_energy_eV_per_atom": -0.526, "structure_is_from": "the Materials Project"}], "energy_above_that_mixture_meV_per_atom": 34}, "structure": {"cell": {"a": 14.483, "b": 3.92, "c": 6.773, "beta": 116.82}, "sites": [["Al", "2a", 0, 0, 0], ["Al", "2a", 0.3566, 0, 0.1197], ["Te", "2a", 0.5608, 0, 0.2866], ["Se", "2a", 0.8121, 0, 0.8742], ["Cl", "2a", 0.0516, 0, 0.7547], ["Cl", "2a", 0.2966, 0, 0.3509]], "relaxed_in": "r²SCAN+rVV10", "before_relaxation": {"source": "a calculated one from the Open Quantum Materials Database", "space_group": "Cm", "cell": {"a": 14.871, "b": 3.927, "c": 7.068, "beta": 110.95}, "sites": [["Al", "2a", 0, 0, 0], ["Al", "2a", 0.354, 0, 0.1103], ["Te", "2a", 0.546, 0, 0.2675], ["Se", "2a", 0.8222, 0, 0.8804], ["Cl", "2a", 0.062, 0, 0.7732], ["Cl", "2a", 0.2831, 0, 0.3219]]}}, "notes_on_the_results": {"notes": ["DFT reaches this structure both by itself and after a learned potential has taken the relaxation's first steps. No distortion of lower symmetry was looked for, except any that an order of spins or orbitals brings, so the crystal may be unstable against one.", "Through its 2 Te, 1 Se and 1 Cl, Al1 shares edges with 2 Al, and corners with 2 Al (Al–Te–Al 97°). Through its 1 Te, 2 Se and 1 Cl, Al2 shares edges with 2 Al, and corners with 2 Al (Al–Se–Al 106°).", "The strongest bonds, judged by their lengths, form chains, and the shortest contact between those is Te–Cl at 3.78 Å.", "The formation energy is relative to fcc Al, trigonal Te, trigonal Se and Cl₂ molecules.", "No moments survive from a start with parallel spins.", "The band gap is direct, at Γ. The valence bands are as high at the zone-boundary point k = (1, 0, 0), to within 0.01 eV. Here k is in the reciprocal axes of the conventional cell."]}, "run_times": {"relaxation_and_ground_state": ["The learned potential PET-MAD, first guess at the structure, which DFT may not use (6 atoms): 15 s on 4 vCPUs (AMD EPYC).", "r²SCAN+rVV10 single point, 3 runs (6 atoms): from 9 s (45 k-points) to 12 s (48 k-points, spin-polarised) on 4 vCPUs (Intel Xeon), summing to 32 s.", "r²SCAN+rVV10 relaxation, 4 runs (6 atoms): from 11 s (45 k-points, 2 steps) to 19 s (48 k-points, 9 steps) on 4 vCPUs (Intel Xeon), summing to 60 s.", "r²SCAN+rVV10 relaxation (6 atoms, 240 k-points, 5 steps): 20 s on 16 vCPUs (Intel Xeon).", "r²SCAN+rVV10 single point with band energies, 2 runs (6 atoms, 60 k-points): 9 s (bands at 11 k-points) and 20 s (bands at 104 k-points) on 4 vCPUs (Intel Xeon).", "r²SCAN+rVV10+SOC single point with band energies, 2 runs (6 atoms, 45 k-points): 8 s (bands at 10 k-points) and 22 s (with a search for the band edges over many further k-points) on 16 vCPUs (Intel Xeon).", "Together these used 22 vCPU-minutes."]}}